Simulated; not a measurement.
{"formula": "CaLaAgAl", "space_group": "F-43m", "property": "Bader charges", "method": {"name": "r²SCAN, with Bader's analysis of the density", "program": "our DFT code", "known_error": "In our tests on over 100 crystals, our DFT code's and VASP's mean charges of an element differed by 0.01 e in the median, and by about 0.3 e at most, in perchlorates, where our DFT code's match a calculation with all the electrons."}, "notes": ["A Bader charge is not an oxidation state: in a salt it's usually smaller, and in an alloy it also counts how the atoms share the space.", "Our own script averages the atoms' charges, and gives any maximum of the density on a bond between two like atoms of a non-metal or metalloid to those atoms.", "Electrons between the atoms, as in an electride, count as an atom's unless the density has a maximum there."], "values": {"mean_charges_e": {"Ca": 1.33, "La": 1.22, "Ag": -1.18, "Al": -1.37}, "mean_basin_volumes_Å3": {"Ca": 15.1, "La": 25.8, "Ag": 31.7, "Al": 35.0}}, "structure": {"cell": {"a": 7.549}, "sites": [["Ca", "4a", 0, 0, 0], ["La", "4b", 0.5, 0.5, 0.5], ["Ag", "4c", 0.25, 0.25, 0.25], ["Al", "4d", 0.75, 0.75, 0.75]], "relaxed_in": "r²SCAN", "starting_structure": "a calculated one from the Alexandria database"}, "ground_state": {"method": "r²SCAN", "program": "our DFT code", "energy_above_hull_meV_per_atom": 73, "magnetic_order": "none"}, "run_times": {"this_property": ["Our DFT code, r²SCAN single point with Bader charges (4 atoms, 2,000 k-points): 7 s on 4 vCPUs (AMD EPYC)."]}}